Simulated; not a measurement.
{"formula": "Y2NiGe2", "space_group": "C2/m", "property": "band gap", "method": {"name": "HSE06, without phonons or spin–orbit coupling", "program": "dft", "known_error": "In our tests HSE06 closed several narrow gaps, of up to 0.3 eV, and an optical one of 0.75 eV. A zero can also be false where the real crystal has a lower symmetry."}, "notes": ["The remaining notes are on the crystal's structure and ground state.", "r²SCAN can give a metal moments that are too large, or that the real one lacks, and can choose the wrong order."], "caution": "The crystal's structure or ground state is in some doubt; see the notes after the results.", "values": {"band_gap_eV": 0.0, "sizes_of_the_largest_moments_within_atomic_spheres_μB": {"Y": 0.14}}, "structure": {"cell": {"a": 10.424, "b": 4.209, "c": 10.205, "beta": 118.22}, "sites": [["Y", "4i", 0.0079, 0, 0.3313], ["Y", "4i", 0.188, 0, 0.1063], ["Ni", "4i", 0.2742, 0, 0.6482], ["Ge", "4i", 0.3459, 0, 0.4366], ["Ge", "4i", 0.4884, 0, 0.1235]], "relaxed_in": "r²SCAN", "starting_structure": "a calculated one from the Open Quantum Materials Database"}, "ground_state": {"method": "r²SCAN", "program": "dft", "energy_above_hull_meV_per_atom": 10, "band_gap_eV": 0.0, "magnetic_order": "ferromagnetic", "kind_of_order_is_decided_in_this_method": false}, "notes_on_the_results": {"notes": ["Neither spin has a gap at the Fermi level in HSE06.", "The remaining notes are on the crystal's structure and ground state.", "The magnetic order is undecided, since the lowest states are too close to rank with confidence."]}, "run_times": {"this_property": ["HSE06 single point with band energies (10 atoms, 100 k-points, bands at 13 k-points, spin-polarised): 1.7 min on 16 vCPUs (AMD EPYC)."]}}